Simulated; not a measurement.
{"formula": "TiVPd", "space_group": "P4/nmm", "property": "Bader charges", "method": {"name": "r²SCAN, with Bader's analysis of the density", "program": "our DFT code", "known_error": "In our tests on over 100 crystals, our DFT code's and VASP's mean charges of an element differed by 0.01 e in the median, and by about 0.3 e at most, in perchlorates, where our DFT code's match a calculation with all the electrons."}, "notes": ["A Bader charge is not an oxidation state: in a salt it's usually smaller, and in an alloy it also counts how the atoms share the space.", "Our own script averages the atoms' charges, and gives any maximum of the density on a bond between two like atoms of a non-metal or metalloid to those atoms.", "Electrons between the atoms, as in an electride, count as an atom's unless the density has a maximum there."], "caution": "The crystal's structure or ground state is in some doubt; see the notes after the results.", "structure": {"origin_choice": 2, "cell": {"a": 3.18, "c": 8.889}, "sites": [["Ti", "2c", 0.25, 0.25, 0.247], ["V", "2c", 0.25, 0.25, 0.5677], ["Pd", "2c", 0.25, 0.25, 0.9003]], "relaxed_in": "r²SCAN", "starting_structure": "a calculated one from the Alexandria database"}, "values": {"mean_charges_e": {"Ti": 1.23, "V": -0.22, "Pd": -1.01}, "mean_basin_volumes_Å3": {"Ti": 10.6, "V": 15.2, "Pd": 19.1}}, "ground_state": {"method": "r²SCAN", "program": "our DFT code", "energy_above_hull_meV_per_atom": 12, "magnetic_order": "antiferromagnetic"}, "notes_on_the_results": {"notes": ["The remaining notes are on the crystal's structure and ground state.", "Only some starts reach its moments, and DFT often gives such a metal moments that the real one lacks, so this one's may not be real."]}, "run_times": {"this_property": ["Our DFT code, r²SCAN single point with Bader charges (12 atoms, 486 k-points, spin-polarised): 47 s on 16 vCPUs (AMD EPYC)."]}}